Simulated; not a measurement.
{"formula": "CeAc2NiO6", "space_group": "C2/m", "property": "orbital make-up of the electronic states", "method": {"name": "r²SCAN+U (U = 1 eV on Ce and 2.4 eV on Ni), with Löwdin's projections of the states", "program": "dft", "known_error": "We haven't tested it with a U on an f shell, and without a U another choice of orbitals often changes a share by 10 to 60% of itself, and typically moves a centre by 0.1 eV, or by 0.3 for an early metal's d and 0.7 for a metal's p."}, "notes": ["The DFT code projects the states on free atoms' orbitals, made orthogonal by Löwdin's method, and our own script averages over energy, so counts and shares are approximate.", "A shell's centre is the mean energy of the middle 80% of its filled states, over all its element's atoms, and its marks are the means around their 10% and 90% points. Its count includes its share of the bonds, so a formally empty shell has one too.", "What a shell has below the lowest energy that is counted, as in the 2s bands of N, O and F, is left out, so its count can be short.", "Energies are from the valence-band top, and states are counted down to −12 eV. A shell may have gaps between its marks, so its centre is a mean and needn't be a level. Weight in a distant band can pull a mark far out, and the centre too.", "The U lowers the filled states of the shell that it acts on and raises the empty ones, so these figures depend on its size.", "The shares of the highest filled and the lowest empty state are means over any states that are degenerate with them. Those within 0.3 eV can differ, since a flatter band nearby can outweigh that state.", "The rest of the states lies in shells that aren't named, such as most elements' outer s, or in no orbital, as between the atoms. Most metals' empty p shells aren't projected on, so their neighbours' counts and shares take in part of that weight.", "The d shells of Ce and Ac are wide enough to take in part of the neighbours' states, so their weight in the filled states can be too high.", "The f shell of Ac is empty in the free atom, so its count is mixed in from other states, and its weight in the filled states depends much on the projection.", "These states are calculated without spin–orbit coupling, which would split Ce 4f.", "The remaining notes are on the crystal's structure and ground state.", "In our tests on oxides of divalent Mn or Ni, the gap in r²SCAN with a U was mostly too narrow, by up to 1.8 eV.", "r²SCAN+U can choose the wrong magnetic order, or give one to a crystal that really has none."], "structure": {"cell": {"a": 10.181, "b": 5.833, "c": 5.994, "beta": 123.82}, "sites": [["Ce", "2a", 0, 0, 0], ["Ni", "2d", 0, 0.5, 0.5], ["Ac", "4i", 0.2435, 0, 0.7257], ["O", "4i", 0.2555, 0, 0.1539], ["O", "8j", 0.0594, 0.2544, 0.3204]], "relaxed_in": "r²SCAN+U (U = 1 eV on Ce and 2.4 eV on Ni)", "starting_structure": "a calculated one from the Alexandria database"}, "values": {"filled_shells": {"Ce 5d": {"electrons_per_atom": 1.4, "centre_eV": -3.21, "lower_mark_eV": -4.6, "upper_mark_eV": -1.8}, "Ce 4f": {"electrons_per_atom": 0.9, "centre_eV": -1.72, "lower_mark_eV": -3.2, "upper_mark_eV": -0.6}, "Ni 3d": {"electrons_per_atom": 8.2, "centre_eV": -2.73, "lower_mark_eV": -4.9, "upper_mark_eV": -1.0}, "Ac 6d": {"electrons_per_atom": 1.1, "centre_eV": -2.91, "lower_mark_eV": -4.2, "upper_mark_eV": -1.5}, "Ac 5f": {"electrons_per_atom": 0.4, "centre_eV": -2.43, "lower_mark_eV": -4.1, "upper_mark_eV": -1.2}, "O 2p": {"electrons_per_atom": 4.7, "centre_eV": -2.42, "lower_mark_eV": -4.1, "upper_mark_eV": -1.1}}, "shares_within_0.3_eV_of_the_valence_band_top_percent": {"O 2p": 64, "Ni 3d": 19, "Ce 4f": 8, "Ac 5f": 1, "Ac 6d": 1, "Ce 5d": 1, "the rest": 6}, "shares_within_0.3_eV_of_the_conduction_band_bottom_percent": {"Ce 4f": 97, "O 2p": 1, "Ac 6d": 1}, "shares_of_the_highest_filled_state_percent": {"O 2p": 64, "Ni 3d": 19, "Ce 4f": 7, "Ac 5f": 2, "Ac 6d": 1, "the rest": 6}, "shares_of_the_lowest_empty_state_percent": {"Ce 4f": 98, "Ac 6d": 1, "Ac 5f": 1, "the rest": 1}}, "ground_state": {"method": "r²SCAN+U", "program": "dft", "energy_above_hull_meV_per_atom": 92, "magnetic_order": "antiferromagnetic"}, "run_times": {"this_property": ["r²SCAN+U single point with density of states (20 atoms, 75 k-points, 700-point k-mesh for the density of states, spin-polarised): 2.3 min on 16 vCPUs (Intel Xeon)."]}}